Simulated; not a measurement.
{"formula": "Sr2AmRuO6", "space_group": "P2_1/c", "property": "electric field gradients and quadrupole couplings", "method": {"name": "r²SCAN", "program": "dft", "known_error": "In our tests on 74 crystals, none a known magnet or with a U, 83 quadrupole couplings lay typically 10% from the measured ones, but small ones can be far off, and in four salts with nearly degenerate d orbitals Fe's Mössbauer splittings were mostly 1.6 to 3 times too large."}, "notes": ["The gradients are for atoms at rest. Vzz is the tensor's principal value of largest size. A coupling is the size of eQVzz/h, for the isotope's tabulated quadrupole moment Q (Stone, IAEA, INDC(NDS)-0833, 2021). A site's number counts its element's sites in the structure's order.", "Spin–orbit coupling is left out, which can move the gradients at and beside Am. In our tests it moved some heavy elements' by next to nothing, and Bi's in Bi₂Se₃ by over half.", "The gradients are those of the magnetic state, whose order, uneven filling of the orbitals or slight distortion can give a site a gradient or an asymmetry that the structure's symmetry forbids. Where it makes a site's atoms differ, the largest is given. An NQR line leaves out the hyperfine field of that order, which would split it.", "The remaining notes are on the crystal's structure and ground state.", "Nearly all the compounds of Am from which the hull is built are copies of like elements' compounds, so a missing competing phase is likelier than usual.", "A partly filled 5f shell has several states in r²SCAN, and a calculation can end in one that is up to 0.1 eV per atom above the lowest, with another gap and another ranking of the magnetic orders. In our tests against measurement, r²SCAN bound trivalent americium too weakly, by about 0.8 eV for each Am atom, and tetravalent by 0.4. So it can make americium divalent where it really isn't.", "The ground state's moments on americium are the spins alone, without the orbital moments that spin–orbit coupling brings. In trivalent americium, the usual kind, the orbital moment cancels the spin, so americium may really have no moment.", "r²SCAN puts the filled 5f levels of americium too high and the empty ones too low, which can close a gap, and then makes its magnetic order unreliable.", "Without a U, r²SCAN can turn an insulating oxide or halide with moments into a metal.", "The magnetic orders were compared without spin–orbit coupling, which is strong on Ru, and can change which is lowest.", "r²SCAN can give a metal moments that are too large, or that the real one lacks, and can choose the wrong order."], "caution": "Some of these results are doubtful; see the notes after them.", "structure": {"cell": {"a": 5.773, "b": 5.877, "c": 9.958, "beta": 124.69}, "sites": [["Sr", "4e", 0.2613, 0.0397, 0.751], ["Am", "2a", 0, 0, 0], ["Ru", "2d", 0.5, 0, 0.5], ["O", "4e", 0.1848, 0.0197, 0.263], ["O", "4e", 0.2742, 0.6964, 0.0428], ["O", "4e", 0.3424, 0.2251, 0.0421]], "relaxed_in": "r²SCAN", "starting_structure": "a guess, made by putting other elements into another crystal's structure, with its cell estimated from like compounds, by learned potentials and a fit to DFT's volumes"}, "values": {"sites": {"Sr": {"Vzz_1e21_V_per_m2": -4.63, "asymmetry": 0.25, "isotope": "87Sr", "quadrupole_coupling_size_MHz": 34.2, "highest_NQR_line_MHz": 5.67}, "Am": {"Vzz_1e21_V_per_m2": null}, "Ru": {"Vzz_1e21_V_per_m2": 4.89, "asymmetry": 0.8, "isotope": "101Ru", "quadrupole_coupling_size_MHz": 54.4, "highest_NQR_line_MHz": 14.9}, "O1": {"Vzz_1e21_V_per_m2": 5.61, "asymmetry": 0.07, "Vzz_axis": "towards a neighbouring Ru", "isotope": "17O", "quadrupole_coupling_size_MHz": 3.47, "highest_NQR_line_MHz": 1.04}, "O2": {"Vzz_1e21_V_per_m2": 4.74, "asymmetry": 0.3, "Vzz_axis": "towards a neighbouring Ru", "isotope": "17O", "quadrupole_coupling_size_MHz": 2.94, "highest_NQR_line_MHz": 0.866}, "O3": {"Vzz_1e21_V_per_m2": 5.76, "asymmetry": 0.13, "Vzz_axis": "towards a neighbouring Ru", "isotope": "17O", "quadrupole_coupling_size_MHz": 3.57, "highest_NQR_line_MHz": 1.07}}}, "ground_state": {"method": "r²SCAN", "program": "dft", "energy_above_hull_meV_per_atom": 8, "magnetic_order": "ferrimagnetic"}, "notes_on_the_results": {"notes": ["In 10²¹ V/m², Vzz comes out as +8.84 (asymmetry 0.49) at Am. That isn't given as a value, since the f shell may be partly filled, and this calculation can't be relied on for which of its orbitals are filled.", "By Löwdin's projections, O1's p orbital along the axis of Vzz holds 1.53 electrons, and the two across it 1.68 each on average; O2's p orbital along the axis of Vzz holds 1.55 electrons, and the two across it 1.67 each on average; O3's p orbital along the axis of Vzz holds 1.53 electrons, and the two across it 1.68 each on average. These counts move charge from anions to cations, so they compare only between sites with like neighbours, and to about 0.03 electron. In our tests an imbalance of under 0.2 electron followed the gradient poorly.", "At Sr and Ru, a coarser mesh of k-points may change the gradient by up to a quarter, or by 0.04 × 10²¹ V/m² where it is small.", "The remaining notes are on the crystal's structure and ground state.", "Spin–orbit coupling takes the ground state's density of states at the Fermi level from 0.09 to 0.13 per eV per atom."]}, "run_times": {"this_property": ["r²SCAN single point with electric field gradients, 2 runs (20 atoms, spin-polarised): 1.9 min (336 k-points) and 3.0 min (672 k-points) on 16 vCPUs (Intel Xeon).", "r²SCAN single point (20 atoms, 336 k-points, spin-polarised): 1.8 min on 16 vCPUs (Intel Xeon).", "Together these used 1.8 vCPU-hours."]}}